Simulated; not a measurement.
{"material": "Pd(001) on PdCoO₂(01−12) (delafossite structure)", "family": "metal films on metallic oxides", "design": {"metal": "Pd(001)", "substrate": "PdCoO2(01-12)"}, "interface": "Pd(001) on PdCoO₂(01−12) (delafossite structure)", "metal_structure": "fcc", "model": "A clean film on a clean face, at 0 K. It is strained to a common cell with at least six of its atoms to a layer, and never to a smaller one or a multiple of that, even where the two lattices match, so it usually meets the face at many different sites. The work of adhesion is the work to part them, or twice the metal's surface energy if that is less. The contact angle follows from it by the Young–Dupré equation.", "method": "r²SCAN+rVV10 with PAW at 450 eV, in the DFT code. The learned potential PET-MAD searched for the face's reconstruction and the film's placing, and DFT relaxed the lowest that it found, with the ceramic's lower half held and the film's outer layers rigid. There is no dipole correction. Each material's crystal and surface energy, and an insulator's band edges, were calculated once beforehand, and aren't among this design's timed runs.", "check_against_measurements": {"summary": "No measurement of wetting was found for these crystals, so the values are unchecked. On insulating oxides and halides, the same method's changes were 0.73 J/m² off, against 0.84 for predicting none.", "properties": {}}, "known_limit": "There is no Hubbard U, and no spin unless the metal is a magnet, so the oxide's metal ions at the cut face may be poorly described.", "work_of_adhesion_J_per_m2": 2.23, "work_to_part_J_per_m2": 2.23, "work_to_part_before_sides_relax_J_per_m2": 2.4, "work_to_part_by_PET_MAD_J_per_m2": 1.69, "contact_angle_degrees": 86, "metal_surface_energy_J_per_m2": 2.1, "ceramic_surface_energy_mean_of_both_faces_J_per_m2": 1.72, "first_layer_above_highest_ceramic_atom_angstrom": 1.81, "first_layer_to_nearest_ceramic_atom": {"Pd–O": {"least_angstrom": 2.09, "mean_angstrom": 2.53}, "Pd–Co": {"least_angstrom": 2.44, "mean_angstrom": 2.96}, "Pd–Pd": {"least_angstrom": 2.69, "mean_angstrom": 3.13}}, "in_the_top_angstrom_of_a_cell_of_the_bare_face": "2 O, 1 Co and 1 Pd", "area_angstrom2": 69.0, "film_principal_strains": [0.0495, -0.036], "angle_as_laid_between_film_shortest_in_plane_bond_and_face_shortest_repeat_degrees": 47.4, "k_mesh": [3, 3, 1], "crystals": ["PdCoO₂ is indexed in R-3m, with a = 2.814 Å, c = 17.721 Å, as DFT relaxed it. It started from the Materials Project's entry mp-18919, which PET-MAD relaxed first."], "structure_relaxed_by_PET_MAD": {"cell_angstrom": [[5.627, 6.126, 0.0], [-5.627, 6.126, 0.0], [0.0, 0.0, 26.821]], "elements": ["O", "O", "O", "O", "Co", "Co", "Co", "Co", "Pd", "Pd", "Pd", "Pd", "O", "O", "O", "O", "O", "O", "O", "O", "Co", "Co", "Co", "Co", "Pd", "Pd", "Pd", "Pd", "O", "O", "O", "O", "O", "O", "O", "O", "Co", "Co", "Co", "Co", "Pd", "Pd", "Pd", "Pd", "O", "O", "O", "O", "O", "O", "O", "O", "Co", "Co", "Co", "Co", "Pd", "Pd", "Pd", "Pd", "O", "O", "O", "O", "Pd", "Pd", "Pd", "Pd", "Pd", "Pd", "Pd", "Pd", "Pd", "Pd", "Pd", "Pd", "Pd", "Pd", "Pd", "Pd", "Pd", "Pd", "Pd", "Pd", "Pd", "Pd", "Pd", "Pd", "Pd", "Pd", "Pd", "Pd", "Pd", "Pd", "Pd", "Pd", "Pd", "Pd", "Pd", "Pd"], "positions_angstrom": [[2.814, 3.186, 5.5], [-0.0, 3.186, 5.5], [-0.0, 9.313, 5.5], [-2.814, 3.186, 5.5], [-1.407, 10.366, 6.032], [1.406, 4.24, 6.032], [1.406, 10.366, 6.032], [-1.407, 4.24, 6.032], [-2.814, 7.431, 6.061], [-0.001, 1.305, 6.061], [-0.001, 7.431, 6.061], [2.813, 7.431, 6.061], [2.813, 5.458, 6.496], [-0.0, 5.458, 6.496], [-0.0, 11.585, 6.496], [-2.814, 5.458, 6.496], [-1.407, 9.984, 7.834], [1.407, 3.857, 7.834], [1.407, 9.984, 7.834], [-1.407, 3.857, 7.834], [2.814, 5.002, 8.335], [-0.0, 5.002, 8.335], [-0.0, 11.128, 8.335], [-2.814, 5.002, 8.335], [-1.407, 8.062, 8.358], [1.406, 1.936, 8.358], [1.406, 8.062, 8.358], [-1.407, 1.936, 8.358], [-1.407, 6.143, 8.875], [-4.221, 6.143, 8.875], [1.407, 6.143, 8.875], [4.22, 6.143, 8.875], [2.817, 4.524, 10.174], [0.0, 4.528, 10.172], [-0.0, 10.646, 10.175], [-2.817, 4.523, 10.174], [4.225, 5.656, 10.717], [1.41, 5.663, 10.71], [-4.227, 5.655, 10.716], [-1.412, 5.661, 10.709], [-2.811, 8.722, 10.698], [-0.0, 2.597, 10.689], [-0.0, 8.721, 10.713], [2.812, 8.722, 10.702], [-2.824, 6.795, 11.243], [-0.0, 0.673, 11.241], [-0.002, 6.796, 11.255], [2.823, 6.796, 11.248], [4.242, 5.181, 12.57], [1.42, 5.181, 12.536], [-4.241, 5.18, 12.571], [-1.424, 5.179, 12.539], [-2.824, 6.334, 13.084], [0.0, 0.241, 13.103], [-0.002, 6.295, 13.086], [2.823, 6.328, 13.089], [-1.408, 9.357, 13.065], [1.408, 3.256, 12.993], [1.403, 9.356, 13.07], [-1.412, 3.251, 13.004], [-1.404, 7.409, 13.597], [-4.21, 7.474, 13.586], [1.401, 7.407, 13.589], [4.207, 7.468, 13.607], [1.808, 14.574, 15.496], [3.82, 12.627, 15.467], [-0.039, 16.648, 15.227], [-0.075, 12.459, 15.564], [1.956, 10.651, 15.374], [-1.927, 14.618, 15.509], [3.542, 16.765, 15.352], [5.572, 14.925, 15.487], [1.702, 18.772, 15.464], [1.743, 16.716, 17.354], [3.678, 14.72, 17.422], [5.574, 12.674, 17.467], [-0.057, 14.645, 17.445], [1.872, 12.597, 17.429], [3.772, 10.596, 17.36], [-2.0, 12.603, 17.432], [-0.066, 10.599, 17.446], [1.828, 8.6, 17.428], [1.816, 14.683, 19.376], [3.692, 12.641, 19.376], [-0.06, 16.725, 19.376], [-0.06, 12.641, 19.376], [1.816, 10.599, 19.376], [-1.936, 14.683, 19.376], [3.692, 16.725, 19.376], [5.567, 14.683, 19.376], [1.816, 18.767, 19.376], [1.816, 16.725, 21.321], [3.692, 14.683, 21.321], [5.567, 12.641, 21.321], [-0.06, 14.683, 21.321], [1.816, 12.641, 21.321], [3.692, 10.599, 21.321], [-1.936, 12.641, 21.321], [-0.06, 10.599, 21.321], [1.816, 8.557, 21.321]]}, "structure_relaxed_by_DFT": {"cell_angstrom": [[5.627, 6.126, 0.0], [-5.627, 6.126, 0.0], [0.0, 0.0, 26.821]], "elements": ["O", "O", "O", "O", "Co", "Co", "Co", "Co", "Pd", "Pd", "Pd", "Pd", "O", "O", "O", "O", "O", "O", "O", "O", "Co", "Co", "Co", "Co", "Pd", "Pd", "Pd", "Pd", "O", "O", "O", "O", "O", "O", "O", "O", "Co", "Co", "Co", "Co", "Pd", "Pd", "Pd", "Pd", "O", "O", "O", "O", "O", "O", "O", "O", "Co", "Co", "Co", "Co", "Pd", "Pd", "Pd", "Pd", "O", "O", "O", "O", "Pd", "Pd", "Pd", "Pd", "Pd", "Pd", "Pd", "Pd", "Pd", "Pd", "Pd", "Pd", "Pd", "Pd", "Pd", "Pd", "Pd", "Pd", "Pd", "Pd", "Pd", "Pd", "Pd", "Pd", "Pd", "Pd", "Pd", "Pd", "Pd", "Pd", "Pd", "Pd", "Pd", "Pd", "Pd", "Pd"], "positions_angstrom": [[2.814, 3.186, 5.5], [-0.0, 3.186, 5.5], [-0.0, 9.313, 5.5], [-2.814, 3.186, 5.5], [-1.407, 10.366, 6.032], [1.406, 4.24, 6.032], [1.406, 10.366, 6.032], [-1.407, 4.24, 6.032], [-2.814, 7.431, 6.061], [-0.001, 1.305, 6.061], [-0.001, 7.431, 6.061], [2.813, 7.431, 6.061], [2.813, 5.458, 6.496], [-0.0, 5.458, 6.496], [-0.0, 11.585, 6.496], [-2.814, 5.458, 6.496], [-1.407, 9.984, 7.834], [1.407, 3.857, 7.834], [1.407, 9.984, 7.834], [-1.407, 3.857, 7.834], [2.814, 5.002, 8.335], [-0.0, 5.002, 8.335], [-0.0, 11.128, 8.335], [-2.814, 5.002, 8.335], [-1.407, 8.062, 8.358], [1.406, 1.936, 8.358], [1.406, 8.062, 8.358], [-1.407, 1.936, 8.358], [-1.407, 6.143, 8.875], [-4.221, 6.143, 8.875], [1.407, 6.143, 8.875], [4.22, 6.143, 8.875], [2.815, 4.517, 10.172], [-0.001, 4.522, 10.172], [-0.002, 10.639, 10.173], [-2.817, 4.516, 10.172], [4.224, 5.655, 10.708], [1.409, 5.662, 10.704], [-4.227, 5.654, 10.706], [-1.412, 5.661, 10.704], [-2.812, 8.717, 10.688], [-0.002, 2.593, 10.674], [-0.002, 8.717, 10.708], [2.809, 8.717, 10.692], [-2.824, 6.798, 11.22], [-0.001, 0.674, 11.208], [-0.002, 6.8, 11.243], [2.821, 6.798, 11.226], [4.236, 5.173, 12.539], [1.419, 5.177, 12.512], [-4.24, 5.172, 12.538], [-1.426, 5.176, 12.512], [-2.828, 6.323, 13.063], [-0.002, 0.232, 13.069], [-0.003, 6.286, 13.074], [2.822, 6.319, 13.068], [-1.404, 9.342, 13.03], [1.406, 3.242, 12.945], [1.398, 9.342, 13.035], [-1.411, 3.239, 12.949], [-1.411, 7.405, 13.594], [-4.216, 7.481, 13.562], [1.404, 7.404, 13.59], [4.211, 7.477, 13.573], [1.826, 14.594, 15.453], [3.792, 12.601, 15.432], [-0.047, 16.655, 15.202], [-0.064, 12.49, 15.512], [1.894, 10.63, 15.344], [-1.941, 14.617, 15.452], [3.613, 16.744, 15.326], [5.577, 14.831, 15.447], [1.735, 18.734, 15.432], [1.778, 16.693, 17.301], [3.692, 14.695, 17.364], [5.575, 12.615, 17.394], [-0.058, 14.657, 17.369], [1.862, 12.59, 17.366], [3.74, 10.573, 17.307], [-1.98, 12.591, 17.367], [-0.06, 10.58, 17.38], [1.824, 8.573, 17.366], [1.818, 14.663, 19.277], [3.694, 12.621, 19.277], [-0.058, 16.705, 19.277], [-0.058, 12.621, 19.277], [1.818, 10.579, 19.277], [-1.933, 14.663, 19.277], [3.694, 16.705, 19.277], [5.57, 14.663, 19.277], [1.818, 18.747, 19.277], [1.818, 16.705, 21.223], [3.694, 14.663, 21.223], [5.57, 12.621, 21.223], [-0.058, 14.663, 21.223], [1.818, 12.621, 21.223], [3.694, 10.579, 21.223], [-1.933, 12.621, 21.223], [-0.058, 10.579, 21.223], [1.818, 8.537, 21.223]]}, "run_times": ["search of a film's placings with PET-MAD (100 atoms): 37 s on 16 vCPUs (AMD EPYC).", "r²SCAN+rVV10 relaxation of a slab, 5 runs (36 to 100 atoms): 25 to 280 s each on 16 vCPUs (AMD EPYC, Intel Xeon)."]}